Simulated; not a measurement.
{"property": "hyperfine couplings of a paramagnetic defect, as ESR and ENDOR would see them", "host": "hafnon, HfSiO₄", "formula": "HfSiO4", "defect": "Ti on a site of Hf next to Y on a site of Hf", "symbol": "Ti_Hf–Y_Hf", "charge": 0, "spin_S": "1/2", "method": "Every coupling is calculated by DFT, and not measured, in the plane-wave PAW program VASP 6.6.1 (a patched build), with the tensors as in Szász, Hornos, Marsman and Gali (Phys. Rev. B 88, 075202). Each is under its method's name: the screened hybrid HSE06; DD-PBE0, an unscreened hybrid with a share of 1/ε∞ = 0.269 of exact exchange (with ε∞ from r²SCAN in our DFT code); the meta-GGA r²SCAN; or the GGA PBEsol. With less exact exchange a trapped carrier tends to spread further. The cell has 180 sites, on r²SCAN's lattice from our DFT code, with the Γ point alone, a cutoff of 400 eV and the PAW files Hf_sv, O, Si_GW, Ti_sv and Y_sv. The starting structure and the spin came from an earlier search over sites, shapes and spins, in r²SCAN and HSE06 in our DFT code. HSE06 relaxed it at that spin, aiming at forces under 0.05 eV/Å. Each method was then made self-consistent at that one structure and spin, from HSE06's orbitals. The contact term includes VASP's perturbative term for the core's polarisation at O and Ti, which VASP finds with a GGA's potential in every method. It leaves out the frozen core's polarisation at Hf, Si and Y. No quadrupole coupling is given for Hf, as the field gradient there depends too much on the PAW file or on spin–orbit coupling. The calculation is scalar-relativistic, with no spin–orbit coupling, and so has no g shift and no orbital term. It has no vibrations either. Nuclear spins, moments and abundances are from EasySpin's table, after Stone (IAEA INDC(NDS)-0658 and 0650).", "lab_check": "For nuclei other than transition-metal guests' own, the method passed its check against 73 measured couplings of 45 centres: HSE06's median error in a coupling's size was 7%, with 65 within 30%. DD-PBE0's was 7%, r²SCAN's 10% and PBEsol's 19%. HSE06's median error in 16 measured quadrupole couplings' sizes was 8%, and 58 of 71 centres had the point group of their source's model. Signs weren't checked, and many of the measured values were read from abstracts or from others' tables. Another 8 measured centres have no finished calculation.", "known_error": "In tests in HSE06 on a few centres, the largest coupling of the atom with the most spin changed by up to 7% in a cell twice as large (5 centres, in SiC, AlN, Si₃N₄ and HfO₂), by up to 3% with a higher cutoff and finer grids (9 centres), and by under 1% when relaxed further (10). In the first two of those tests, weaker couplings changed by up to 11% and 6%. All of those were at the Γ point. For five more centres in smaller cells of InGaZnO₄, In₂O₃ and ZnO, three of them at a mean-value point, the higher cutoff and finer grids changed none by over 4%. In narrower gaps the spin reaches further, and the errors are larger: for Se⁺ in Si, in PBEsol, 512 sites on a mesh changed the nearest Si's coupling by about 20%, and a weaker one by over a factor of two. Each PAW file was tested on a few small radicals or free ions, against all-electron X2C in PySCF in the same functional, with the coupling's operator by our own code. Each isotope below has VASP's error in a for the worst test with s-like spin, and for the worst with pure p or d spin, whose a comes from polarisation alone, where there was such a test. Those errors are percentages of the all-electron HSE06 value, and a positive one lies on the side away from zero. With p or d spin, much of r²SCAN's and PBEsol's difference from HSE06 in a is this error in the core's treatment, so b and the atoms' spins compare the functionals more fairly. The field gradients weren't tested in that way. Quadrupole couplings of B, Zn, Ga, Ge and In may be somewhat off. Searching 61 defects again, with three times the random moves, found a lower state at 7 of their 183 stable charges (4%).", "definitions": "Couplings are for H = S·A·I, with the state's whole spin S, and include the sign of the isotope's magnetic moment. The isotropic part a is the contact term. The axial part b is half of the dipolar principal value of largest size, so an axial tensor has a + 2b along its axis and a − b across it. At g = 2, 28.0 MHz splits a line by 1 mT. Vzz is the electric field gradient's principal value of largest size, and η is |Vxx − Vyy|/|Vzz|. In the methods other than HSE06, b and Vzz are from the principal values whose axes lie nearest to HSE06's. An atom's spin is the net spin, in electrons, of all the space that is nearer to it than to any other atom, so a vacancy's is shared among its neighbours. The parts by angular momentum are those within its PAW sphere, which misses much of a diffuse orbital and can take in some of a neighbour's. Places are in Å from the defect's middle. They and the axes are in the Cartesian frame of the primitive cell below. A small v is a vacancy.", "structure_in_HSE06": {"in_words": "One Ti lies on an 8-fold site of Hf, with 8 O at 1.96 to 2.57 Å. One Y lies on an 8-fold site of Hf, with 8 O at 2.20 to 2.43 Å. Those two atoms are 3.66 Å apart.", "atoms_as_element_x_y_z_spin": ["Ti -1.64 0.05 0.81 -0.02", "Y 1.64 -0.05 -0.81 0.00", "O 0.28 -0.01 1.20 0.00", "O -1.65 1.94 0.27 0.00", "O -3.64 -0.03 1.11 0.00", "O -1.57 -1.84 0.04 0.43", "O -1.69 1.15 2.58 0.00", "O -1.68 -1.26 2.54 0.01", "O -0.66 -0.19 -1.12 0.52", "O 3.81 -0.04 -1.19 0.00", "O 1.61 -2.23 -0.42 0.00", "O 1.60 2.14 -0.42 0.00", "O 2.83 -0.04 1.19 0.00", "O 1.58 1.20 -2.80 0.01", "O 1.61 -1.31 -2.81 0.00", "O -3.05 0.02 -1.34 0.00", "Si -1.67 -0.07 3.66 0.00"]}, "spin_on_all_atoms_by_element": {"HSE06": {"Hf": 0.0, "O": 1.03, "Si": -0.01, "Ti": -0.02, "Y": 0.0}, "DD-PBE0": {"Hf": 0.0, "O": 1.03, "Si": -0.01, "Ti": -0.02, "Y": 0.0}, "r²SCAN": {"Hf": 0.0, "O": 1.03, "Si": -0.01, "Ti": -0.02, "Y": 0.0}, "PBEsol": {"Hf": 0.0, "O": 1.02, "Si": -0.01, "Ti": -0.02, "Y": 0.0}}, "isotopes": {"⁴⁷Ti": {"I": "5/2", "γ/2π_MHz/T": -2.404, "Q_barn": 0.302, "natural_abundance_percent": 7.44, "tests_on_radicals": {"with pure d spin": {"all_electron_a_in_HSE06_MHz": 54.8, "VASP's_error_percent": {"HSE06": 21, "r²SCAN": -7}}, "with s-like spin": {"all_electron_a_in_HSE06_MHz": -40.1, "VASP's_error_percent": {"HSE06": -18, "r²SCAN": 28, "PBEsol": -20}}, "VASP's_error_in_b_in_HSE06_percent": 6}}, "⁸⁹Y": {"I": "1/2", "γ/2π_MHz/T": -2.095, "natural_abundance_percent": 100.0, "tests_on_radicals": {"with pure d spin": "none", "with s-like spin": {"all_electron_a_in_HSE06_MHz": -782, "VASP's_error_percent": {"HSE06": 3, "r²SCAN": 4, "PBEsol": 3}}, "VASP's_error_in_b_in_HSE06_percent": 8}}, "¹⁷O": {"I": "5/2", "γ/2π_MHz/T": -5.774, "Q_barn": -0.0256, "natural_abundance_percent": 0.038, "tests_on_radicals": {"with s-like spin": {"all_electron_a_in_HSE06_MHz": -275, "VASP's_error_percent": {"HSE06": 3, "r²SCAN": 15, "PBEsol": 6}}, "with pure p spin": {"all_electron_a_in_HSE06_MHz": -58.8, "VASP's_error_percent": {"HSE06": 5, "r²SCAN": 69, "PBEsol": 19}}, "VASP's_error_in_b_in_HSE06_percent": 2}}, "²⁹Si": {"I": "1/2", "γ/2π_MHz/T": -8.465, "natural_abundance_percent": 4.6832, "tests_on_radicals": {"with s-like spin": {"all_electron_a_in_HSE06_MHz": -416, "VASP's_error_percent": {"HSE06": 1, "r²SCAN": -5, "PBEsol": 2}}, "with pure p spin": {"all_electron_a_in_HSE06_MHz": -145, "VASP's_error_percent": {"HSE06": 3, "r²SCAN": -15, "PBEsol": 8}}, "VASP's_error_in_b_in_HSE06_percent": -1}}, "¹⁷⁷Hf": {"I": "7/2", "γ/2π_MHz/T": 1.728, "Q_barn": 3.37, "natural_abundance_percent": 18.6, "tests_on_radicals": {"with pure d spin": "none", "with s-like spin": {"all_electron_a_in_HSE06_MHz": 511, "VASP's_error_percent": {"HSE06": 10, "r²SCAN": 10, "PBEsol": 12}}, "VASP's_error_in_b_in_HSE06_percent": -7}}}, "about_the_shells": "No symmetry was imposed on the runs. The approximate point group has those of the crystal's operations that keep the nearby atoms within 0.07 Å (0.2 Å in a flexible network, if its bonds match), and the main spins and their couplings within 15%, in HSE06 or on a mesh if one was run. Spins and tensors are averaged over it, since the supercell and its k-point often have less symmetry than the defect. Where they split like nuclei by more than that, the group found is too low. A shell is the nuclei of one element that lie about as far from the defect's middle and whose principal values match within about 5% of the largest, by symmetry or by chance. Its values are their mean, and its place, neighbours and axis are those of one of them. Only the defect's own atoms, those with the most spin and the most strongly coupled are given, and none that lies nearly as close to the defect's image in the next cell. The values are for one frozen structure, whose spin can be gathered on fewer atoms than ESR finds. A real centre that hops or tunnels between like distortions shows their average, and one on another of the host's sites may differ.", "approximate_point_group": "C1", "shells": [{"nucleus": "⁴⁷Ti", "count": 1, "role": "the defect's own", "place_Å": "-1.64 0.05 0.81", "from_the_nearest_atom_with_the_most_spin_Å": 2.18, "neighbours": "8 O at 1.96 to 2.57 Å", "spin_on_each_atom": {"HSE06": -0.024, "DD-PBE0": -0.024, "r²SCAN": -0.023, "PBEsol": -0.019}, "spin_in_its_sphere_in_HSE06": {"s": -0.002, "p": -0.002, "d": -0.022}, "isotropic_a_MHz": {"HSE06": 4.08, "DD-PBE0": 4.22, "r²SCAN": 4.88, "PBEsol": 2.59}, "core's_part_of_a_in_HSE06_MHz": -1.14, "axial_b_MHz": {"HSE06": 0.17, "DD-PBE0": 0.18, "r²SCAN": 0.17, "PBEsol": 0.12}, "principal_values_in_HSE06_MHz": [4.42, 4.0, 3.82], "axis_of_b_in_HSE06": "-0.27 0.44 0.86", "quadrupole_coupling_eQVzz/h_MHz": {"HSE06": 29.7, "DD-PBE0": 29.9, "r²SCAN": 31.1, "PBEsol": 29.6}, "η_in_HSE06": 0.24}, {"nucleus": "⁸⁹Y", "count": 1, "role": "the defect's own", "place_Å": "1.64 -0.05 -0.81", "from_the_nearest_atom_with_the_most_spin_Å": 2.33, "neighbours": "8 O at 2.20 to 2.43 Å", "spin_on_each_atom": {"HSE06": 0.0, "DD-PBE0": 0.0, "r²SCAN": -0.001, "PBEsol": 0.0}, "spin_in_its_sphere_in_HSE06": {"d": -0.001}, "isotropic_a_MHz": {"HSE06": 1.27, "DD-PBE0": 1.26, "r²SCAN": 1.65, "PBEsol": 1.21}, "axial_b_MHz": {"HSE06": -0.49, "DD-PBE0": -0.49, "r²SCAN": -0.54, "PBEsol": -0.58}, "principal_values_in_HSE06_MHz": [1.79, 1.72, 0.28], "axis_of_b_in_HSE06": "0.93 -0.33 0.17"}, {"nucleus": "¹⁷O", "count": 1, "role": "the one with the most spin in HSE06", "place_Å": "-0.66 -0.19 -1.12", "neighbours": "1 Si at 1.67 Å, 1 Ti at 2.18 Å and 1 Y at 2.33 Å", "spin_on_each_atom": {"HSE06": 0.518, "DD-PBE0": 0.524, "r²SCAN": 0.473, "PBEsol": 0.409}, "spin_in_its_sphere_in_HSE06": {"s": 0.012, "p": 0.436}, "isotropic_a_MHz": {"HSE06": -68.4, "DD-PBE0": -69.6, "r²SCAN": -86.5, "PBEsol": -41.6}, "core's_part_of_a_in_HSE06_MHz": 70.3, "axial_b_MHz": {"HSE06": -82.7, "DD-PBE0": -83.9, "r²SCAN": -75.6, "PBEsol": -63.0}, "principal_values_in_HSE06_MHz": [-234, 16.2, 12.5], "axis_of_b_in_HSE06": "0.32 0.88 -0.34", "quadrupole_coupling_eQVzz/h_MHz": {"HSE06": -7.61, "DD-PBE0": -7.77, "r²SCAN": -6.61, "PBEsol": -5.08}, "η_in_HSE06": 0.55}, {"nucleus": "¹⁷O", "count": 1, "place_Å": "-1.57 -1.84 0.04", "from_the_nearest_atom_with_the_most_spin_Å": 2.21, "neighbours": "1 Si at 1.67 Å, 1 Ti at 2.04 Å and 1 Hf at 2.69 Å", "spin_on_each_atom": {"HSE06": 0.426, "DD-PBE0": 0.427, "r²SCAN": 0.401, "PBEsol": 0.352}, "spin_in_its_sphere_in_HSE06": {"s": 0.011, "p": 0.364}, "isotropic_a_MHz": {"HSE06": -65.8, "DD-PBE0": -67.4, "r²SCAN": -79.0, "PBEsol": -38.5}, "core's_part_of_a_in_HSE06_MHz": 58.9, "axial_b_MHz": {"HSE06": -69.2, "DD-PBE0": -69.5, "r²SCAN": -64.7, "PBEsol": -54.7}, "principal_values_in_HSE06_MHz": [-204, 3.68, 3.08], "axis_of_b_in_HSE06": "-0.52 -0.55 0.66", "quadrupole_coupling_eQVzz/h_MHz": {"HSE06": 7.34, "DD-PBE0": 7.37, "r²SCAN": 6.75, "PBEsol": 5.98}, "η_in_HSE06": 0.74}, {"nucleus": "²⁹Si", "count": 1, "place_Å": "-1.82 -0.07 -2.32", "from_the_nearest_atom_with_the_most_spin_Å": 1.67, "neighbours": "4 O at 1.58 to 1.67 Å", "spin_on_each_atom": {"HSE06": -0.004, "DD-PBE0": -0.004, "r²SCAN": -0.005, "PBEsol": -0.003}, "spin_in_its_sphere_in_HSE06": {"s": -0.002, "p": -0.005, "d": 0.001}, "isotropic_a_MHz": {"HSE06": 18.6, "DD-PBE0": 18.8, "r²SCAN": 19.5, "PBEsol": 15.5}, "axial_b_MHz": {"HSE06": -0.76, "DD-PBE0": -0.76, "r²SCAN": -0.64, "PBEsol": -0.6}, "principal_values_in_HSE06_MHz": [19.5, 19.3, 17.1], "axis_of_b_in_HSE06": "0.52 -0.02 0.85"}, {"nucleus": "²⁹Si", "count": 1, "place_Å": "-1.64 -3.25 -0.86", "from_the_nearest_atom_with_the_most_spin_Å": 3.22, "neighbours": "4 O at 1.61 to 1.67 Å", "spin_on_each_atom": {"HSE06": -0.003, "DD-PBE0": -0.003, "r²SCAN": -0.004, "PBEsol": -0.001}, "spin_in_its_sphere_in_HSE06": {"s": -0.002, "p": -0.004, "d": 0.002}, "isotropic_a_MHz": {"HSE06": 15.5, "DD-PBE0": 15.6, "r²SCAN": 16.1, "PBEsol": 12.4}, "axial_b_MHz": {"HSE06": -0.69, "DD-PBE0": -0.68, "r²SCAN": -0.58, "PBEsol": -0.61}, "principal_values_in_HSE06_MHz": [16.2, 16.1, 14.1], "axis_of_b_in_HSE06": "-0.01 0.85 0.53"}, {"nucleus": "¹⁷O", "count": 1, "place_Å": "-1.66 -4.37 0.31", "from_the_nearest_atom_with_the_most_spin_Å": 4.53, "neighbours": "1 Si at 1.62 Å and 2 Hf at 2.20 to 2.26 Å", "spin_on_each_atom": {"HSE06": 0.024, "DD-PBE0": 0.023, "r²SCAN": 0.03, "PBEsol": 0.032}, "spin_in_its_sphere_in_HSE06": {"p": 0.022}, "isotropic_a_MHz": {"HSE06": -2.1, "DD-PBE0": -2.17, "r²SCAN": -3.6, "PBEsol": -1.21}, "core's_part_of_a_in_HSE06_MHz": 3.62, "axial_b_MHz": {"HSE06": -4.53, "DD-PBE0": -4.37, "r²SCAN": -5.41, "PBEsol": -5.37}, "principal_values_in_HSE06_MHz": [-11.2, 2.48, 2.39], "axis_of_b_in_HSE06": "-0.24 0.95 0.19", "quadrupole_coupling_eQVzz/h_MHz": {"HSE06": 3.66, "DD-PBE0": 3.65, "r²SCAN": 3.45, "PBEsol": 3.34}, "η_in_HSE06": 0.85}, {"nucleus": "¹⁷⁷Hf", "count": 1, "place_Å": "-1.65 -3.36 2.26", "from_the_nearest_atom_with_the_most_spin_Å": 4.74, "neighbours": "8 O at 2.08 to 2.69 Å", "spin_on_each_atom": {"HSE06": 0.001, "DD-PBE0": 0.001, "r²SCAN": 0.0, "PBEsol": 0.002}, "isotropic_a_MHz": {"HSE06": -6.83, "DD-PBE0": -6.81, "r²SCAN": -6.22, "PBEsol": -4.42}, "axial_b_MHz": {"HSE06": 0.68, "DD-PBE0": 0.67, "r²SCAN": 0.71, "PBEsol": 0.73}, "principal_values_in_HSE06_MHz": [-7.71, -7.31, -5.47], "axis_of_b_in_HSE06": "0.15 0.90 -0.40"}], "agreement_between_methods": {"about": "Each is against HSE06. The overlap is 1 − Σ|s − s′|/Σ(|s| + |s′|) over all atoms, and is 1 where their spins are the same. The counts and the mean are over the shells above that have a principal value of 5 MHz or more in HSE06, and the mean is of the changes' sizes, in the principal value whose axis lies nearest to that of HSE06's largest. DD-PBE0 has nearly HSE06's share of exact exchange in this host, so their agreement is little test.", "DD-PBE0": {"overlap_of_the_atoms'_spins": 0.99, "shells_with_the_same_sign_of_a": "6 of 6", "same_strongest_shell": true, "mean_change_in_the_largest_principal_value_percent": 1}, "r²SCAN": {"overlap_of_the_atoms'_spins": 0.93, "shells_with_the_same_sign_of_a": "6 of 6", "same_strongest_shell": true, "mean_change_in_the_largest_principal_value_percent": 8}, "PBEsol": {"overlap_of_the_atoms'_spins": 0.82, "shells_with_the_same_sign_of_a": "6 of 6", "same_strongest_shell": true, "mean_change_in_the_largest_principal_value_percent": 22}}, "host_crystal": {"space_group": "I4_1/amd", "primitive_cell_Å": ["3.2906 3.2906 2.9854", "-3.2906 -3.2906 2.9854", "3.2906 -3.2906 -2.9854"], "supercell_matrix": [[3, 1, 1], [-1, 0, 2], [-2, -3, -2]], "nearest_image_Å": 13.7}, "run_times": ["a rough start in PBEsol or PBEsol+U, an HSE06 relaxation, and the couplings in HSE06 and then in the three other methods, in VASP (180 atoms): 14,119 s on 16 vCPUs (AMD EPYC)."]}